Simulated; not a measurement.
{"formula": "YBi2NiO6", "space_group": "R3", "property": "spontaneous polarisation and its reversal", "method": {"name": "r²SCAN+U (U = 2.4 eV on Ni), with a search for a non-polar structure from which the Berry phase could be followed, at 0 K", "program": "The DFT code, with our own scripts for that search", "known_error": "The error of these figures isn't known, since our tests against measurement counted no such run."}, "notes": ["References were sought only in the cell of the crystal's magnetic order. An antipolar order that needs a larger cell wasn't tried, and could lie far lower, even below the crystal.", "The values leave out spin–orbit coupling.", "The remaining notes are on the crystal's structure and ground state.", "In our tests on oxides of divalent Mn or Ni, the gap in r²SCAN with a U was mostly too narrow, by up to 1.8 eV.", "r²SCAN+U can choose the wrong magnetic order, or give one to a crystal that really has none."], "caution": "Some of these results are doubtful; see the notes after them.", "values": {"spontaneous_polarisation_μC_per_cm2": null, "switching_barrier_upper_bound_meV_per_atom": null, "polar_well_depth_upper_bound_meV_per_atom": null, "ideal_switching_field_upper_bound_MV_per_cm": null}, "structure": {"cell": {"a": 5.719, "c": 14.776}, "sites": [["Y", "3a", 0, 0, 0], ["Bi", "3a", 0, 0, 0.2144], ["Bi", "3a", 0, 0, 0.7256], ["Ni", "3a", 0, 0, 0.5113], ["O", "9b", 0.0155, 0.726, 0.6058], ["O", "9b", 0.0207, 0.4038, 0.778]], "relaxed_in": "r²SCAN+U (U = 2.4 eV on Ni)", "starting_structure": "a calculated one from the Alexandria database"}, "ground_state": {"method": "r²SCAN+U", "program": "dft", "energy_above_hull_meV_per_atom": 143, "magnetic_order": "antiferromagnetic", "kind_of_order_is_decided_in_this_method": false}, "notes_on_the_results": {"notes": ["No polarisation or barrier is given. The reference is a non-polar structure halfway to the reversed crystal, but it came out with no gap, or one under 0.15 eV, which in a magnet may be a failing of the calculation. Each atom is taken straight to a nearby place of its kind in the reversed copy, so routes on which a group turns far, and most on which layers slide, aren't tried.", "Relaxed with its symmetry held, the reference has space group R-3, and came out 33.9 meV per atom above the crystal.", "With its own axes and origin, it has a = 5.698 Å and c = 15.604 Å, with Y at 3a (0, 0, 0), Bi at 6c (0, 0, 0.2064), Ni at 3b (0, 0, 0.5) and O at 18f (0.0207, 0.4139, 0.7677).", "This reference did relax, but we give no depth for the polar well where a calculation on its route failed or is in doubt.", "With a U this crystal's electrons have several states, which weren't searched again in the reference. That could therefore lie lower, so its energy, the well's depth and the field aren't given as values. Where a reference slides back into the crystal, it is relaxed again from a symmetric filling of the orbitals, which can leave it tens of meV per atom too high.", "The remaining notes are on the crystal's structure and ground state.", "The magnetic order is undecided, since the lowest states are too close to rank with confidence.", "The gap depends on the order: in r²SCAN+U and on the same k-points, another state, with a net moment of 3.0 μB per formula unit, has a gap that is 0.06 eV narrower."]}, "run_times": {"this_property": ["r²SCAN+U relaxation, 2 runs (20 atoms, spin-polarised): 30 s (64 k-points, 10 steps) and 41 s (196 k-points, 2 steps) on 16 vCPUs (Intel Xeon).", "r²SCAN+U single point (20 atoms, 392 k-points, spin-polarised): 65 s on 16 vCPUs (Intel Xeon).", "Together these used 36 vCPU-minutes."]}}